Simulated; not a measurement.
{"formula": "CaMgGa2", "space_group": "Pnma", "property": "optical response and colour of a metal", "method": {"name": "r²SCAN", "program": "dft", "known_error": "In our tests on 21 metals, its reflectance near 633 nm missed the measured one by 4 percentage points in the median, but by 19 to 28 in copper, TiN and AuAl₂, and in an earlier test by 38 in VN."}, "notes": ["The spectrum is that of independent particles, without local fields or spin–orbit coupling. The free electrons' damping isn't calculated, but taken as 0.1 eV. The transitions between bands are smeared by 0.1 eV, and their lifetimes, which would smooth peaks and dips, are left out.", "A reflectance is a flat surface's at normal incidence, and the colour is that of its mirror reflection in daylight. They and ε are means over polarisations. The film is free-standing and has that mean ε, and the sunlight is AM1.5G. The sphere is far smaller than the wavelength, and a value for a range is a mean over photon energy. The dip is the lowest clear local minimum from 390 to 750 nm, and its place is only rough.", "The lowest plasmon is taken as the first energy at which ε₁ rises through zero with an ε₂ under 2, or under 5 if that zero is sharp. The strongest peak of energy loss can lie far higher. Over 8 eV ε₁ often grazes zero, so the plasmon can be many eV wide, and another zero could have counted. Its energy hasn't been tested against measurement."], "values": {"unscreened_plasma_energy_of_free_electrons_eV": 3.43, "least_unscreened_plasma_energy_over_polarisations_eV": 2.96, "polarisation_of_plasmon_and_onset": "along b", "lowest_plasmon_eV": 12.36, "interband_onset_eV": null, "reflectance_percent": {"450 nm": 54, "550 nm": 50, "633 nm": 52, "650 nm": 52}, "permittivity_at_633_nm": {"ε1": 0.53, "ε2": 17}, "dip_in_reflectance": {"wavelength_nm": 520, "reflectance_percent": 49}, "interband_ε2": {"0.5 eV": 62, "0.75 eV": 42, "1 eV": 29, "1.25 eV": 20, "1.5 eV": 20, "2 eV": 17, "3 eV": 14, "5 eV": 5.6}, "colour_CIELAB": {"L*": 77, "a*": 4, "b*": -2, "C*": 4}, "sunlight_absorbed_by_an_opaque_piece_percent": 43, "daylight_through_a_10_nm_film_percent": 28, "width_of_hyperbolic_range_eV": 0.0, "absorption_of_a_small_sphere_in_water_um2_per_um3": {"400 to 700 nm": 17, "700 to 1350 nm": 6.6}, "mean_interband_ε2_from_800_to_2500_nm": 32}, "structure": {"cell": {"a": 8.12, "b": 4.199, "c": 10.744}, "sites": [["Ca", "4c", 0.1324, 0.25, 0.1342], ["Mg", "4c", 0.4946, 0.25, 0.8899], ["Ga", "4c", 0.1635, 0.25, 0.8279], ["Ga", "4c", 0.2404, 0.25, 0.4302]], "relaxed_in": "r²SCAN", "starting_structure": "a calculated one from the Alexandria database"}, "ground_state": {"method": "r²SCAN", "program": "dft", "energy_above_hull_meV_per_atom": 27, "magnetic_order": "none"}, "notes_on_the_results": {"notes": ["The free electrons' plasma energy is 3.43 eV (3.0 along a, 3.9 along b and 3.3 along c). The plasmon is given for light polarised along b, where the crystal conducts best. That polarisation's ε₁ first rises through zero at 1.37 eV, but with an ε₂ of 20 that is too damped to count as a plasmon. The lowest zero that is sharp, or has little loss, is the plasmon at 12.36 eV.", "For light polarised along b, the ε₂ of the transitions between bands is already over 1 at 0.3 eV, the lowest energy that is looked at, so no onset is given. A clear window, in which it stays under 1 just above the plasmon, is looked for only where the plasmon lies under 5 eV.", "At 633 nm, by axis, ε is −2.1 + 20i along a, 7.2 + 18i along b and −3.5 + 13i along c. Depending on the polarisation, it reflects 56% along a, 48% along b and 53% along c, a contrast of 8 points.", "The absorption of a small sphere of it in water has no strong, clear peak between 0.5 and 5 eV, but rises to 93 μm² per μm³ by 5 eV. The sphere's plasmon needs ε₁ near −3.5 and a small ε₂.", "From 1.21 eV to 2.69 eV, ε₁ is negative for one polarisation and positive for another. But to count as hyperbolic it has to be larger in size than ε₂ in both, and no such range is 0.05 eV wide. Within that stretch it comes nearest at 1.84 eV, where ε is −2.2 + 20i along a, 5.2 + 16i along b and −4.4 + 14i along c."]}, "run_times": {"this_property": ["r²SCAN single point with independent-particle optics (16 atoms, 168 k-points, 84-point k-mesh for the optics, 217 bands, k·p interpolation between the k-points): 61 s on 16 vCPUs (AMD EPYC)."]}}